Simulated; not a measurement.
{"formula": "Cr2Se3", "space_group": "P-31c", "property": "magnetic moments under pressure", "method": {"name": "r²SCAN, from cells of slightly less and more volume with the shape and atoms relaxed, at 0 K", "program": "dft", "known_error": "In our tests of r²SCAN on three strongly magnetic metals, the net moment's fall with pressure was within 12% of the measured one in two of them, but three times too small in YFe₂, and in 29 crystals whose d ln m/d ln V was 1 or more, another meta-GGA found no magnetic order in half, and typically differed by a factor of two in the rest."}, "notes": ["r²SCAN can give V, Cr or Mn moments that are too large, or that the real metal lacks, and may then make it far too soft. In one test, on ten metals in which a third or more of the atoms were of those elements and had at least 1 μB, three bulk moduli were 24 to 43% below the measured ones, and the rest within 18%.", "The remaining notes are on the crystal's structure and ground state.", "r²SCAN can give a metal moments that are too large, or that the real one lacks, and can choose the wrong order.", "r²SCAN's large moments on Cr made several metals' volumes over 5% too large in our tests."], "caution": "The crystal's structure or ground state is in some doubt; see the notes after the results.", "values": {"log_moment_slope_with_log_volume": 0.46, "hydrostatic_bulk_modulus_GPa": 61.4}, "structure": {"cell": {"a": 6.333, "c": 11.788}, "sites": [["Cr", "2b", 0, 0, 0], ["Cr", "2c", "1/3", "2/3", 0.25], ["Cr", "4f", "1/3", "2/3", 0.5131], ["Se", "12i", 0.0155, 0.3415, 0.1191]], "relaxed_in": "r²SCAN", "starting_structure": "a calculated one from the Materials Project"}, "ground_state": {"method": "r²SCAN", "program": "dft", "energy_above_hull_meV_per_atom": 0, "magnetic_order": "ferromagnetic"}, "notes_on_the_results": {"notes": ["With 2% less and more volume (steps of 0.02 in ln V), and the shape and atoms relaxed, in the same magnetic order, the pressure changes by +1.29 and −1.17 GPa, which is a bulk modulus of 61.4 GPa. Each 1% of volume changes a by 0.28% and c by 0.43%.", "The integral of the spin density's size, which is 1.43 μB per atom, changes by −0.91% when squeezed and by +0.93% when stretched, so d ln m/d ln V is 0.46. The net moment doesn't change.", "The remaining notes are on the crystal's structure and ground state.", "The gap depends on the magnetic order: on the k-points of the final runs in r²SCAN, an order with opposed spins at +14.6 meV per Cr has a gap of about 0.3 eV, where the given order has none.", "The ground state's bands, in r²SCAN, touch or overlap only slightly, and that functional can close a real gap."]}, "run_times": {"this_property": ["r²SCAN relaxation in a fixed cell, 5 runs (20 atoms, 320 k-points, spin-polarised): from 53 s (2 steps) to 1.7 min (4 steps) on 16 vCPUs (AMD EPYC), summing to 6.2 min."]}}